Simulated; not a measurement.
{"formula": "C26H38N6Ni", "space_group": "C2/m", "property": "refractive index and optical absorption", "method": {"name": "r²SCAN+rVV10 by independent particles, moved to HSE06's gap, without excitons, local fields, phonons or spin–orbit coupling", "program": "dft", "known_error": "In our tests on three crystals of molecules or rare-gas atoms the refractive index was 6 to 9% too high, partly because their relaxed cells are denser than the measured ones."}, "notes": ["The onsets rest on HSE06's gap, which is too narrow in such crystals, and leave out excitons, which lower a real edge and so take back much of that error, or reverse it. In our two tests, that gap lay 0.3 and 0.4 eV above the measured edge of absorption.", "The remaining notes are on the crystal's structure and ground state.", "In a crystal of molecules, the gap in r²SCAN+rVV10 was typically 35 to 45% narrower than by G₀W₀ in our tests."], "structure": {"cell": {"a": 10.996, "b": 12.707, "c": 9.148, "beta": 98.69}, "sites": [["N", "4i", 0.2359, 0, 0.8727], ["N", "8j", 0.0718, 0.2132, 0.0935], ["H", "4i", 0.2765, 0, 0.4107], ["H", "4i", 0.3516, 0, 0.6791], ["H", "4i", 0.4233, 0, 0.2306], ["H", "8j", 0.0063, 0.1234, 0.3351], ["H", "8j", 0.0612, 0.2521, 0.384], ["H", "8j", 0.0949, 0.3817, 0.1174], ["H", "8j", 0.1488, 0.1414, 0.4529], ["H", "8j", 0.1797, 0.0955, 0.1936], ["H", "8j", 0.1645, 0.2924, 0.6606], ["H", "8j", 0.1838, 0.2541, 0.8487], ["H", "8j", 0.2516, 0.3227, 0.281], ["Ni", "2a", 0, 0, 0], ["C", "4g", 0, 0.1486, 0], ["C", "4i", 0.144, 0, 0.9219], ["C", "4i", 0.3746, 0, 0.4497], ["C", "4i", 0.4168, 0, 0.6011], ["C", "4i", 0.4572, 0, 0.3485], ["C", "8j", 0.0451, 0.3175, 0.0593], ["C", "8j", 0.0886, 0.1726, 0.3569], ["C", "8j", 0.1559, 0.1756, 0.2232], ["C", "8j", 0.2286, 0.2577, 0.7503]], "relaxed_in": "r²SCAN+rVV10", "starting_structure": "a measured one from the Crystallography Open Database"}, "values": {"refractive_index_at_long_wavelengths": 1.64, "electronic_permittivity": 2.7, "refractive_index_at_589_nm": 1.67, "refractive_index_at_589_nm_by_polarisation": {"along b": 1.64, "at 18° from c": 1.66, "at 27° from a": 1.7}, "birefringence_at_long_wavelengths": 0.063, "birefringence_at_589_nm": 0.069, "abbe_number": 40, "onset_of_direct_absorption_at_1_per_μm_eV": 5.2, "onset_above_band_gap_eV": 0.04, "onset_of_direct_absorption_at_10_per_μm_eV": 5.25, "direct_absorption_at_589_nm_per_μm": 0, "efficiency_of_an_ideal_solar_cell_0.5_μm_thick_by_direct_absorption_percent": 0.0}, "ground_state": {"method": "r²SCAN+rVV10", "program": "dft", "energy_above_hull_meV_per_atom": 139, "magnetic_order": "none"}, "notes_on_the_results": {"notes": ["Every transition is moved up by 1.48 eV, which makes the least direct gap 5.16 eV, as in HSE06. That is also its band gap.", "The transition across r²SCAN+rVV10's least direct gap, at Γ, is forbidden or nearly so: its Kane energy 2|p|²/m is under 0.01 eV. The first transition at that point whose mean Kane energy is 1 eV or more lies 1.48 eV higher. But absorption is strong just above that gap, so the transition across the least direct gap doesn't describe the edge.", "Some polarisation reaches 1 per μm at 5.19 eV, and at 5.56 eV all of them do, a spread of 0.37 eV. The first polarisation lies at 32° from c and the last at 3° from a, 69° apart. In between, the strongest absorption falls back to 0.00 per μm, at 5.42 eV.", "Up to 12 eV, the mean ε₂, smoothed by 0.1 eV, has 7 peaks, of which the lowest in energy and the most prominent are 0.48 at 5.3 eV, 1.5 at 5.7 eV, 6.3 at 6.9 eV and 2.5 at 8.2 eV.", "The remaining notes are on the crystal's structure and ground state.", "Its volume ends 9% smaller than in the measured structure from which it began. The calculation leaves out thermal and zero-point expansion."]}, "run_times": {"this_property": ["HSE06 single point with band energies (71 atoms, 8 k-points, bands at 3 k-points): 19 s on 16 vCPUs (AMD EPYC).", "r²SCAN+rVV10 single point with independent-particle optics (71 atoms, 32 k-points, 16-point k-mesh for the optics, 261 bands, k·p interpolation between the k-points): 44 s on 16 vCPUs (AMD EPYC).", "r²SCAN+rVV10 single point with independent-particle optics (71 atoms, 32 k-points, 1 k-point for the optics, 108 empty bands): 33 s on 16 vCPUs (Intel Xeon).", "Together these used 26 vCPU-minutes."]}}